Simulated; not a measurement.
{"formula": "CaNb2O6", "space_group": "Pbcn", "property": "the band gap in LAK, TASK, mTASK or HLE17, semilocal stand-ins for a hybrid", "method": {"name": "a meta-GGA made for gaps, starting from the crystal as relaxed in r²SCAN", "program": "VASP 6.6.1", "settings": {"functional": "HLE17"}, "run_in": "HLE17", "in_general": "Each meta-GGA is self-consistent on the ground state's structure and magnetic order, without spin–orbit coupling. Against measured gaps, our mean signed errors for s–p semiconductors and for insulators over 4.5 eV were: TASK +0.1 and −0.5 eV, mTASK +0.4 and +0.5, LAK −0.2 and −2.4, HLE17 −0.3 and −1.7, and r²SCAN −0.6 and −2.5. All were low for oxides with empty d shells, and TASK averaged −0.7 in oxides and fluorides. VASP gives the levels, and our own scripts find the band edges. Any check in GPAW calls Libxc through a wrapper of our own for LAK and HLE17, and makes some of its PAW files afresh.", "caveats": ["HLE17's authors scaled its exchange and correlation empirically, partly to match semiconductors' measured band gaps, and this crystal may have been among those used."]}, "structure": {"cell": {"a": 15.001, "b": 5.784, "c": 5.218}, "sites": [["Ca", "4c", 0, 0.2221, 0.25], ["Nb", "8d", 0.1651, 0.3138, 0.7009], ["O", "8d", 0.0884, 0.0986, 0.5954], ["O", "8d", 0.0997, 0.4304, 0.9916], ["O", "8d", 0.243, 0.3599, 0.3766]], "relaxed_in": "r²SCAN", "starting_structure": "a measured one from the Crystallography Open Database"}, "values": {"band_gap_in_HLE17_in_eV": 3.82, "excess_of_the_least_direct_gap_over_the_band_gap_in_HLE17_in_eV": 0.06}, "notes_on_the_results": {"notes": ["Band gap in HLE17, by VASP, on the structure that r²SCAN gave: 3.82 eV, indirect, from a point near k = (0, 0, 0.3) to Γ. The least direct gap is 3.88 eV, at Γ. Here k is in the reciprocal axes of the conventional cell.", "Band gap in r²SCAN itself, by our DFT code in the ground state: 4.22 eV, indirect, from a point near k = (0, 0, 0.32) to Γ."]}, "run_times": {"this_calculation": ["VASP, HLE17 ground state and band-edge search (36 atoms, 24 k-points): 13 min on 16 vCPUs (AMD EPYC)."]}}